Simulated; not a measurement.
{"formula": "Na2GeS3", "space_group": "P2_1/c", "property": "large polarons", "method": {"name": "r²SCAN, by Fröhlich's model and Feynman's solution of it, from the band masses, the Born charges and the vibrations at Γ", "program": "dft", "known_error": "In our tests on six simple semiconductors and halides, the electrons' coupling lay within 20% of the value that follows from measurements in five (listed by Devreese, arXiv:cond-mat/0004497) and was half of it in CuCl (whose measured phonon we took from memory), and holes, edges of d or f bands and compounds of Pb, Bi or Po weren't tested."}, "notes": ["Masses are in electron masses, at the polar phonons' energy from each band edge, and α is the Fröhlich coupling. The model leaves out short-range forces, which can trap a carrier whatever its α.", "Here k is in the reciprocal vectors of the cell that is given.", "The remaining notes are on the crystal's structure and ground state.", "The gap in r²SCAN is typically 20 to 30% too narrow, by our tests."], "caution": "The crystal's structure or ground state is in some doubt; see the notes after the results.", "structure": {"cell": {"a": 6.878, "b": 15.345, "c": 5.821, "beta": 113.61}, "sites": [["Na", "4e", 0.0499, 0.1671, 0.0155], ["Na", "4e", 0.2804, 0.5312, 0.1645], ["Ge", "4e", 0.4503, 0.1708, 0.6468], ["S", "4e", 0.115, 0.1435, 0.5485], ["S", "4e", 0.326, 0.5671, 0.6717], ["S", "4e", 0.4805, 0.6925, 0.1996]], "relaxed_in": "r²SCAN", "starting_structure": "a calculated one from the Materials Project"}, "values": {"electron_frohlich_coupling": 2.1, "electron_polaron_binding_meV": 60, "electron_polaron_mass_m_e": 0.71, "hole_frohlich_coupling": 3.13, "hole_polaron_binding_meV": 90, "hole_polaron_mass_m_e": 2.0, "mean_longitudinal_polar_phonon_meV": 28}, "ground_state": {"method": "r²SCAN", "program": "dft", "energy_above_hull_meV_per_atom": 0, "magnetic_order": "none"}, "notes_on_the_results": {"notes": ["ε∞ is 3.94 and ε₀ is 8.19, and 1/ε∞ − 1/ε₀, as a mean over directions, is 0.132. The longitudinal polar modes that screen most lie between 11 and 55 meV. One mean stands for them only roughly.", "Electrons, at Γ: the conductivity mass is 0.47, and α uses ⟨√m⟩² = 0.47. Summed over the polar modes, α is 2.10, and with a mean phonon of 28 meV the length √(ħ/2mω) is 17.0 Å. The polaron is bound by 60.2 meV, and its mass is 0.71. Another valley at a point near k = (0.4, 0, −0.52), 0.11 eV further from the gap, is left out.", "Holes, at Γ: the conductivity mass is 0.79, and α uses ⟨√m⟩² = 1.0. Summed over the polar modes, α is 3.13, and with a mean phonon of 27 meV the length √(ħ/2mω) is 11.7 Å. The polaron is bound by 89.6 meV, and its mass is 2.0. With the band's anisotropy, the coupling is taken to add to the polaron's mass as α = 4.00 would in a round band. By direction and band, the masses run from about 0.35 to 3.4 or more, so one mass stands for them only roughly.", "The remaining notes are on the crystal's structure and ground state.", "Learned potentials relaxed some other structures of this formula and put them higher, and DFT didn't calculate them, so one may still be lower."]}, "run_times": {"this_property": ["r²SCAN DFPT Γ-point phonons, permittivity and Born charges with their ground state (24 atoms, 20 k-points, further k-points of its own for the field's response): 99 s on 16 vCPUs (Intel Xeon).", "r²SCAN single point with band energies, 5 runs (24 atoms, 20 k-points): from 8 s (bands at 15 k-points) to 32 s (bands at 105 k-points) on 16 vCPUs, summing to 91 s.", "Together these used 51 vCPU-minutes."]}}